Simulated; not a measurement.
{"material": "amorphous SiO₂/largely crystalline HfO₂ with an oxide layer of 75% Dy and 25% Gd", "family": "dipole layers between amorphous silica and largely crystalline hafnia", "design": {"dopant": "Gd", "codopant": "Dy", "share": 75}, "added_cations_1e14_per_cm2": {"Dy": 5.44, "Gd": 1.81}, "method": "Learned potentials made this structure. NEP89 quenched the two films, and PET-MAD relaxed them, and then, with every mass set to 25 u, melted the middle of the stack at 5000 K, held it at 3200 K for 4.5 ps, cooled it to 1400 K in 9 ps and then to 100 K, and relaxed it. r²SCAN in VASP at 420 eV (PAW, Γ point, dipole correction) then relaxed it for up to 12 steps, towards 0.12 eV/Å. Atoms tagged 0 stayed where the potentials put them, and those tagged 2 moved as one body. A threshold shift is the vacuum step of a blank, which is the same stack with a layer of HfO₂, less this stack's. The learned potential is poor for open 4f shells, so it melted Y in place of Dy, and only the DFT relaxation tells the two apart. There Dy is trivalent, with its 4f electrons held in the core, so their levels are left out of the gap. The learned potential is poor for open 4f shells, so it melted Y in place of Gd, and only the DFT relaxation tells the two apart. There Gd is trivalent, with its 4f electrons held in the core, so their levels are left out of the gap. Our DFT code has no PAW file of Eu, Gd or Yb with 4f in the core, so VASP calculated these cells. The undoped ones are our DFT code's.", "check_against_measurements": "This method missed its check: for six elements, differences between mean shifts were 0.32 V off, where 0.25 was allowed and predicting no change gives 0.44. That supports a large change's direction, and not its size. The other quantities are unchecked. Measured with Dy alone, in other stacks: about −0.25 V from a 1 nm cap, of which an unknown share reached the interface (Van Elshocht et al., Journal of Vacuum Science and Technology B 27, 209, 2009). Measured with Gd alone, in other stacks: about −0.35 V from a cap of unknown dose, though +0.11 V without the gate's silicon overlayer (Caraveo-Frescas et al., Applied Physics Letters, 2012).", "limits": "There is no silicon channel, gate metal or fixed charge, and the layer was put at the interface by hand. The potentials have no explicit long-range electrostatics. PET-MAD's energies favour large dipoles more than r²SCAN's do, so it probably exaggerates differences between layers. The slab's free faces can set its gap. The melt's height is fixed by an assumed volume for each oxide, which the added thickness mostly repeats.", "note": "This is one small glass. Its step scatters from glass to glass by 0.6 to 1.2 V, depending on the layer, so only the mean of many is a prediction. A state's shares are of its weight inside VASP's PAW spheres, and another division would give other shares.", "caution": "Some of these results are doubtful; see the notes after them.", "zero_of_the_shifts": "The blank only adds HfO₂ to HfO₂, which should shift nothing, yet its vacuum step lies 0.26 ± 0.05 V from that of the stack with no layer, for an unknown cause. So the zero of these shifts is unsure by about that much, and those from the blank were mostly more negative than the measured ones.", "threshold_shift_of_all_cells_V": {"mean": -0.451, "standard_error": 0.075, "cells": 128, "mean_from_the_stack_with_no_layer": -0.186}, "r2SCAN": {"vacuum_step_hafnia_less_silica_eV": -2.025, "slab_gap_eV": 3.701, "highest_filled_state_shares": {"O": 0.88, "Si": 0.0, "Hf": 0.08, "Dy": 0.02, "Gd": 0.02}, "lowest_empty_state_shares": {"O": 0.15, "Si": 0.0, "Hf": 0.85, "Dy": 0.0, "Gd": 0.0}, "threshold_shift_V": 0.729, "largest_force_left_eV_per_angstrom": 0.093, "dopants": {"Dy": {"effective_coordination_number": 5.46, "oxygen_bond_angstrom": 2.244, "share_of_its_oxygens_on_Si": 0.46, "share_of_its_oxygens_on_Hf": 0.68}, "Gd": {"effective_coordination_number": 5.15, "oxygen_bond_angstrom": 2.313, "share_of_its_oxygens_on_Si": 0.67, "share_of_its_oxygens_on_Hf": 0.5}}, "Si_O_Si_bridges": 38, "oxygens_on_one_Si": 20, "O_O_bonds": 0}, "structure_from_the_learned_potentials": {"cell_angstrom": [10.5, 10.5, 29.0], "elements": "O O Si O O O O Si O O O Si O O O Si O Si Si O O O O O O O Si O Si Si O O O Si O O Si O Si O Si O O O O Si O O Si O Si O O O O Si O O Si O O Si Si O O Si Si O Si Si O O O O Hf O O O O O O O O O Hf Hf O Hf Hf O O Hf O Hf O O O Hf O Hf Hf O O O O O O Hf Hf O O O Hf Hf O O Hf O Hf O O Hf O O O Hf O O O O Hf Hf O Hf O O O Hf O O O O Hf Hf O O Dy O O O O Dy O Dy O Dy Dy O Gd O Dy O Gd O", "tags": "10001001100001100100101100100110101011111001100111110011100001001111001122121112221222121112211211212121222122111212121122221221111222112111212111111111111111111111", "positions_angstrom": [[6.36, 8.806, 9.961], [10.329, 9.98, 5.559], [3.38, 1.358, 6.262], [6.757, 5.049, 8.456], [0.772, 9.439, 10.063], [6.169, 8.656, 5.759], [4.841, 9.188, 7.941], [4.293, 0.222, 16.634], [6.354, 4.999, 13.646], [3.032, 5.545, 5.334], [8.821, 7.913, 5.635], [7.364, 7.682, 6.303], [7.902, 3.769, 6.487], [8.234, 7.168, 10.503], [7.779, 0.403, 13.442], [0.332, 0.782, 6.378], [10.494, 8.426, 7.668], [4.33, 2.035, 9.266], [10.331, 9.633, 8.757], [9.469, 2.91, 8.483], [0.491, 2.069, 10.404], [4.723, 3.605, 9.084], [7.94, 10.3, 17.909], [3.956, 8.623, 10.622], [10.488, 4.592, 6.779], [1.016, 7.548, 5.368], [10.321, 3.353, 9.78], [3.54, 8.05, 5.997], [9.413, 3.357, 6.923], [5.432, 5.206, 12.377], [2.75, 5.458, 15.237], [0.295, 0.471, 7.981], [3.45, 2.096, 10.713], [10.304, 8.426, 6.037], [4.777, 6.688, 12.201], [1.853, 0.997, 5.942], [0.801, 8.634, 11.506], [9.287, 3.978, 10.874], [4.375, 8.273, 12.21], [8.787, 3.547, 13.454], [4.135, 2.594, 12.206], [9.912, 2.078, 6.055], [6.963, 6.157, 5.999], [4.264, 1.627, 17.502], [0.854, 4.548, 9.249], [3.625, 4.202, 6.1], [1.872, 6.428, 7.5], [4.05, 4.267, 12.383], [7.797, 8.279, 9.405], [4.85, 6.591, 9.164], [5.494, 5.029, 9.433], [1.507, 7.22, 11.398], [3.558, 1.579, 7.869], [3.666, 2.724, 5.411], [5.586, 1.105, 9.577], [4.911, 8.251, 9.338], [3.366, 8.198, 13.462], [4.324, 0.111, 5.795], [2.386, 6.914, 6.016], [5.187, 4.408, 6.468], [7.48, 7.823, 7.902], [8.727, 7.283, 12.082], [4.714, 9.126, 6.34], [2.556, 3.998, 7.324], [1.409, 9.671, 12.627], [9.736, 4.34, 12.389], [1.646, 4.536, 16.019], [3.13, 1.962, 13.255], [6.7, 4.818, 6.845], [1.29, 4.928, 7.736], [9.339, 5.902, 12.644], [8.784, 9.582, 9.334], [6.309, 5.774, 23.601], [1.059, 8.528, 21.841], [2.964, 3.174, 18.155], [1.05, 5.8, 21.65], [7.669, 7.582, 13.273], [9.276, 1.873, 16.235], [7.809, 8.231, 16.252], [4.563, 8.53, 21.829], [4.561, 0.554, 21.644], [6.309, 0.524, 23.597], [2.835, 7.937, 16.537], [2.806, 5.775, 23.595], [9.811, 9.648, 22.138], [8.057, 1.81, 23.234], [2.913, 7.087, 19.574], [8.058, 7.059, 23.231], [2.414, 8.701, 18.432], [0.62, 7.569, 18.544], [1.071, 2.363, 18.061], [4.559, 1.812, 23.228], [4.557, 3.278, 21.839], [4.597, 0.704, 19.57], [4.256, 4.813, 17.717], [9.808, 8.212, 23.666], [8.098, 5.099, 17.452], [7.946, 0.814, 19.603], [6.306, 8.215, 23.653], [4.533, 5.796, 19.492], [4.558, 7.064, 23.223], [5.73, 10.199, 16.116], [6.306, 2.965, 23.662], [5.667, 7.035, 15.344], [1.054, 3.275, 21.838], [9.806, 5.77, 23.601], [8.065, 8.524, 21.841], [1.754, 8.779, 14.612], [9.804, 4.394, 22.131], [9.805, 2.963, 23.659], [5.25, 7.155, 18.152], [9.847, 4.981, 19.743], [4.165, 6.455, 16.368], [2.805, 4.396, 22.131], [9.804, 10.043, 20.001], [2.812, 8.214, 23.652], [6.52, 8.814, 17.861], [9.812, 0.522, 23.61], [0.809, 0.976, 19.596], [1.568, 4.955, 17.683], [2.806, 2.964, 23.658], [2.812, 9.647, 22.127], [8.064, 0.549, 21.653], [4.56, 5.799, 21.646], [7.964, 7.7, 18.844], [1.057, 1.811, 23.23], [2.813, 0.523, 23.595], [2.785, 9.836, 20.065], [0.923, 7.141, 14.268], [6.236, 9.743, 19.897], [8.917, 1.791, 14.3], [6.309, 4.396, 22.133], [8.055, 3.271, 21.838], [1.056, 7.061, 23.23], [6.23, 1.841, 19.55], [6.314, 4.952, 19.96], [8.056, 5.799, 21.649], [1.202, 5.901, 19.47], [2.837, 4.546, 19.94], [1.109, 10.249, 18.018], [1.054, 0.552, 21.649], [0.257, 1.413, 13.955], [6.315, 9.647, 22.128], [8.007, 5.819, 19.297], [0.817, 4.143, 12.603], [4.31, 9.728, 18.011], [1.458, 1.369, 12.11], [2.902, 1.868, 19.724], [6.095, 4.936, 10.925], [0.256, 9.614, 15.675], [0.102, 4.379, 15.689], [9.67, 3.538, 17.588], [9.49, 2.071, 19.404], [1.093, 1.2, 16.026], [5.655, 2.13, 12.274], [6.525, 0.465, 11.379], [6.769, 9.223, 14.435], [9.744, 8.521, 12.005], [2.113, 5.887, 12.94], [2.431, 3.104, 16.127], [9.656, 8.958, 17.515], [5.51, 9.375, 12.576], [7.628, 6.056, 14.975], [3.013, 0.031, 15.698]]}, "structure_after_r2SCAN": {"cell_angstrom": [10.5, 10.5, 29.0], "elements": "O O Si O O O O Si O O O Si O O O Si O Si Si O O O O O O O Si O Si Si O O O Si O O Si O Si O Si O O O O Si O O Si O Si O O O O Si O O Si O O Si Si O O Si Si O Si Si O O O O Hf O O O O O O O O O Hf Hf O Hf Hf O O Hf O Hf O O O Hf O Hf Hf O O O O O O Hf Hf O O O Hf Hf O O Hf O Hf O O Hf O O O Hf O O O O Hf Hf O Hf O O O Hf O O O O Hf Hf O O Dy O O O O Dy O Dy O Dy Dy O Gd O Dy O Gd O", "tags": "10001001100001100100101100100110101011111001100111110011100001001111001122121112221222121112211211212121222122111212121122221221111222112111212111111111111111111111", "positions_angstrom": [[6.342, 8.776, 9.963], [10.329, 9.98, 5.559], [3.38, 1.358, 6.262], [6.757, 5.049, 8.456], [0.778, 9.526, 10.061], [6.169, 8.656, 5.759], [4.841, 9.188, 7.941], [4.144, 0.311, 16.372], [6.278, 5.002, 13.646], [3.032, 5.545, 5.334], [8.821, 7.913, 5.635], [7.364, 7.682, 6.303], [7.902, 3.769, 6.487], [8.242, 7.138, 10.439], [7.727, 0.367, 13.27], [0.332, 0.782, 6.378], [10.494, 8.426, 7.668], [4.333, 2.038, 9.238], [10.331, 9.633, 8.757], [9.469, 2.91, 8.483], [0.317, 2.124, 10.488], [4.723, 3.605, 9.084], [7.757, 10.42, 17.648], [3.897, 8.598, 10.56], [10.488, 4.592, 6.779], [1.016, 7.548, 5.368], [10.279, 3.424, 9.774], [3.54, 8.05, 5.997], [9.413, 3.357, 6.923], [5.414, 5.194, 12.338], [2.64, 5.554, 15.044], [0.295, 0.471, 7.981], [3.422, 2.074, 10.661], [10.304, 8.426, 6.037], [4.758, 6.675, 12.112], [1.853, 0.997, 5.942], [0.761, 8.616, 11.436], [9.265, 4.206, 10.77], [4.311, 8.251, 12.146], [8.68, 3.515, 13.258], [4.092, 2.568, 12.169], [9.912, 2.078, 6.055], [6.963, 6.157, 5.999], [4.041, 1.739, 17.196], [0.89, 4.534, 9.25], [3.625, 4.202, 6.1], [1.872, 6.428, 7.5], [4.042, 4.243, 12.307], [7.788, 8.28, 9.39], [4.846, 6.573, 9.144], [5.497, 5.02, 9.426], [1.42, 7.2, 11.208], [3.558, 1.579, 7.869], [3.666, 2.724, 5.411], [5.591, 1.108, 9.517], [4.895, 8.23, 9.312], [3.289, 8.107, 13.382], [4.324, 0.111, 5.795], [2.386, 6.914, 6.016], [5.187, 4.408, 6.468], [7.48, 7.823, 7.902], [8.672, 7.31, 12.018], [4.714, 9.126, 6.34], [2.556, 3.998, 7.324], [1.408, 9.618, 12.56], [9.662, 4.413, 12.326], [1.423, 4.714, 15.754], [3.042, 1.967, 13.189], [6.7, 4.818, 6.845], [1.29, 4.928, 7.736], [9.18, 5.933, 12.705], [8.781, 9.577, 9.329], [6.118, 5.936, 23.292], [0.868, 8.69, 21.531], [2.775, 3.311, 17.854], [0.86, 5.963, 21.34], [7.553, 7.666, 13.116], [9.202, 1.958, 15.993], [7.714, 8.308, 16.091], [4.372, 8.692, 21.519], [4.371, 0.717, 21.334], [6.118, 0.686, 23.287], [2.717, 7.999, 16.33], [2.616, 5.938, 23.286], [9.621, 9.81, 21.829], [7.866, 1.973, 22.924], [2.738, 7.214, 19.292], [7.867, 7.222, 22.921], [2.248, 8.822, 18.167], [0.461, 7.704, 18.28], [0.898, 2.49, 17.812], [4.368, 1.975, 22.918], [4.367, 3.441, 21.529], [4.408, 0.852, 19.271], [4.08, 4.922, 17.452], [9.618, 8.375, 23.356], [7.93, 5.226, 17.206], [7.756, 0.96, 19.309], [6.116, 8.378, 23.343], [4.343, 5.917, 19.205], [4.368, 7.227, 22.913], [5.599, 10.298, 15.905], [6.116, 3.127, 23.353], [5.603, 7.157, 15.153], [0.864, 3.438, 21.528], [9.615, 5.933, 23.292], [7.874, 8.687, 21.531], [1.647, 8.742, 14.493], [9.613, 4.557, 21.821], [9.615, 3.125, 23.349], [5.084, 7.267, 17.903], [9.666, 5.124, 19.475], [4.08, 6.552, 16.105], [2.614, 4.558, 21.821], [9.624, 10.184, 19.704], [2.621, 8.377, 23.342], [6.371, 8.917, 17.641], [9.621, 0.685, 23.3], [0.641, 1.113, 19.304], [1.374, 5.074, 17.431], [2.615, 3.126, 23.348], [2.621, 9.81, 21.818], [7.874, 0.711, 21.343], [4.369, 5.962, 21.336], [7.773, 7.817, 18.654], [0.866, 1.974, 22.92], [2.622, 0.686, 23.285], [2.597, 9.986, 19.777], [0.821, 7.13, 14.067], [6.059, 9.892, 19.626], [8.841, 1.778, 14.073], [6.118, 4.558, 21.823], [7.864, 3.434, 21.529], [0.865, 7.224, 22.92], [6.042, 1.968, 19.227], [6.12, 5.08, 19.686], [7.865, 5.961, 21.34], [1.025, 6.042, 19.187], [2.645, 4.686, 19.653], [0.963, 10.382, 17.758], [0.863, 0.715, 21.34], [0.175, 1.412, 13.729], [6.124, 9.81, 21.818], [7.821, 5.937, 19.044], [0.734, 4.224, 12.562], [4.138, 9.843, 17.767], [1.466, 1.25, 11.96], [2.741, 2.022, 19.432], [6.121, 4.921, 10.912], [0.132, 9.63, 15.474], [-0.146, 4.655, 15.466], [9.511, 3.648, 17.331], [9.3, 2.202, 19.123], [0.994, 1.256, 15.78], [5.598, 2.067, 12.235], [6.5, 0.426, 11.294], [6.671, 9.253, 14.298], [9.712, 8.528, 11.94], [2.134, 5.885, 12.74], [2.153, 3.246, 15.851], [9.496, 9.093, 17.3], [5.376, 9.419, 12.499], [7.68, 6.105, 14.854], [2.868, 0.058, 15.447]]}, "notes_on_the_results": {"known_limit": "Where our DFT code holds a lanthanide's 4f shell in the core, it uses pslibrary's PAW files with an added f projector. That projector was set by agreement with VASP, so a repeat in VASP isn't wholly independent. "}, "run_times": ["melt and quench of 2 cells with the learned potential PET-MAD, 64 runs (164 atoms): 3,601 to 6,739 s each on 4 vCPUs (AMD EPYC).", "r²SCAN relaxation in VASP, 128 runs (164 atoms): 1,107 to 6,938 s each on 16 vCPUs (AMD EPYC, Intel Xeon).", "HSE06 single point in VASP, 4 runs (164 atoms): 1,391 to 2,169 s each on 16 vCPUs (AMD EPYC, Intel Xeon)."]}